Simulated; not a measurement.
{"formula": "ScAgAu2Zn2", "space_group": "P-3m1", "property": "Mössbauer parameters", "of": {"nucleus": "197Au"}, "method": {"name": "r²SCAN", "program": "dft", "known_error": "Those of linear gold(I) were 11 to 38% too small, and those of square-planar gold(III) up to 1.9 mm/s off, most of all where the measured one is near zero."}, "notes": ["Spin–orbit coupling is left out, which can move the gradients at and beside Au. In our tests it moved some heavy elements' by next to nothing, and Bi's in Bi₂Se₃ by over half.", "The line was fitted to shifts from −1.47 to +2.45 mm/s, so one outside that range may be further off."], "structure": {"cell": {"a": 4.459, "c": 5.965}, "sites": [["Sc", "1a", 0, 0, 0], ["Ag", "1b", 0, 0, 0.5], ["Au", "2d", "1/3", "2/3", 0.2427], ["Zn", "2d", "1/3", "2/3", 0.7156]], "relaxed_in": "r²SCAN", "starting_structure": "a calculated one from the Alexandria database"}, "values": {"sites": {"Au": {"isomer_shift_mm_per_s": null, "quadrupole_splitting_mm_per_s": 2.01, "Vzz_1e21_V_per_m2": 19.0, "asymmetry": 0, "Vzz_axis": "along c (towards a neighbouring Zn)"}}}, "ground_state": {"method": "r²SCAN", "program": "dft", "energy_above_hull_meV_per_atom": 21, "magnetic_order": "none"}, "notes_on_the_results": {"notes": ["The parameters are for atoms at rest. Velocities are for the γ ray of 77.3 keV. The splitting has the sign of eQVzz, for the ground level's tabulated quadrupole moment Q of +547 mb (Stone, IAEA, INDC(NDS)-0833, 2021).", "At Au the isomer shift comes out as +4.92 mm/s.", "By Löwdin's projections in the DFT code, Au's d orbitals hold 9.71 electrons, and dxy + dx²−y² − (dxz + dyz)/2 − dz² is −0.03, with z along the axis of Vzz. These counts move charge from anions to cations, so they compare only between sites with like neighbours, and to about 0.03 electron. A positive imbalance makes Vzz more positive, but uneven p orbitals, which aren't counted, often outweigh it.", "The isomer shift is against a source in Pt, from the density at the nucleus by a straight line that is fitted to the measured shifts of 12 sites. It misses those by nearly a fifth of their range, so the shift isn't given as a value."]}, "run_times": {"this_property": ["r²SCAN single point with electric field gradients (6 atoms, 3,888 k-points): 51 s on 4 vCPUs (Intel Xeon).", "r²SCAN single point with electric field gradients on a coarser k-mesh as a check (6 atoms, 2,156 k-points): 40 s on 4 vCPUs (Intel Xeon).", "r²SCAN single point (6 atoms, 972 k-points): 17 s on 4 vCPUs (AMD EPYC).", "Together these used 7.2 vCPU-minutes."]}}